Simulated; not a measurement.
{"material": "monolayer MoTe₂ on Ag(110)", "family": "contacts to monolayer semiconductors", "design": {"channel": "MoTe2", "contact": "Ag", "face": "(110)"}, "system": "monolayer MoTe₂ on Ag(110)", "channel": "MoTe₂", "contact": "Ag", "contact_structure": "fcc", "contact_face": "(110)", "method": "One unstrained sheet on a slab of the contact, relaxed in r²SCAN+rVV10 by our DFT code, with 0.1 eV of Gaussian smearing, from a structure that the learned potential PET-MAD had chosen and relaxed. The Fermi level and the electrostatic potential are from r²SCAN+rVV10 single points in our DFT code. The work of separation is from r²SCAN+rVV10 single points on the whole and its two parts, in our DFT code. The free sheet's HSE06 band edges, from our DFT code, with corrections for spin–orbit coupling and the k-mesh from r²SCAN+rVV10 in VASP 6.6.1 (our patched build), are placed by the electrostatic potential at the sheet's innermost atoms. The values are the cells' weighted mean. The sheet can shift the work function even of this contact's underside, so that is taken from a single point on each bare slab, with the contact's atoms left in place, in r²SCAN+rVV10 in our DFT code. The change in the vacuum level is counted from that bare underside too, so it includes any change that the sheet makes by moving the contact's top atoms.", "check_against_measurements": {"summary": "Against published spectra of 18 monolayers on clean conductors (such as those of Bruix et al.), hole barriers were 0.20 eV off (root mean square, and 0.64 at worst), and the change from one channel to another 0.13 eV off, while three monolayer transistors' electron barriers (Xing et al. and Liu et al.) were 0.16 to 0.63 eV under the calculated ones. The change from one contact to another is much less sure: in those spectra it was 0.23 eV off, no better than predicting no change (0.20), and in devices, mostly of thicker flakes that were calculated as one sheet, it was 0.34 eV off against 0.42, a gain that rests on one laboratory's series, with only 5 of 14 large calculated changes measured at half their size or more. One more measured contact gave no result, as its relaxation didn't settle. A later comparison, with one spectrum each of MoSSe, WSSe, PtTe₂, phosphorene, arsenene and PbI₂ (such as that of Sakano et al.), was worse: their hole barriers were 0.38 eV off (0.73 for phosphorene), and a change of channel 0.41 eV, against 0.73 for predicting none. Beyond those, only the dichalcogenides of Mo and W, PtSe₂, InSe and GaSe were compared. The other properties, the metallic compounds and most of the other contacts weren't.", "properties": {"electron barrier": {"bar": "missed, with an error of 0.23 eV in a change of contact in spectra, against 0.20 for predicting no change, though it met the bar in devices and, over all the spectra, for a change of channel", "least_change_taken_as_resolved": "0.45 eV"}, "hole barrier": {"bar": "missed, with an error of 0.23 eV in a change of contact in spectra, against 0.20 for predicting no change, though it met the bar in devices and, over all the spectra, for a change of channel", "least_change_taken_as_resolved": "0.45 eV"}}, "failed": {"a barrier's change between two contacts, against spectra": "an error in a change of 0.23 eV, against a bar of 0.40 and 0.20 for predicting no change, though it beat that against devices"}}, "limits": "This is an ideal, clean and static contact to an undoped sheet, unlike a metal that is evaporated straight onto one. The free sheet's edges are moved rigidly, which leaves out the contact's screening of the gap and the mixing of their states. Barriers read from transistors can be far lower. Only pure Fe, Co and Ni have spin, and no charge density wave is looked for, though a contact's free top layer can relax into one. A thin slab's work function and the change in its vacuum level swing with its thickness, and the sheet can settle differently on each slab. Here the two slabs' changes are 0.21 eV apart (5.0% of the work function).", "caution": "Some of these results are doubtful; see the notes after them.", "definitions": "The electron barrier is the sheet's conduction edge less the Fermi level, and the hole barrier the Fermi level less its valence edge. The spacing is between the two facing planes of atoms. The work of separation parts the two without letting either relax.", "free_sheet": {"structure": "2H", "lattice_A": [3.539, 3.539], "ionisation_energy_eV": 5.079, "electron_affinity_eV": 3.703}, "values": {"electron_barrier_eV": 0.404, "hole_barrier_eV": 0.972, "work_function_of_slab_underside_eV": 4.171, "vacuum_level_change_on_adding_sheet_eV": -0.077, "rigid_work_of_separation_J_per_m2": 0.788, "spacing_between_outer_planes_A": 2.654}, "cells": [{"contact_thickness": "6 planes", "contact_strains": [0.0362, -0.0283], "area_A2": 130.14, "weight": 0.5, "values": {"electron_barrier_eV": 0.33, "hole_barrier_eV": 1.046, "work_function_of_slab_underside_eV": 4.192, "vacuum_level_change_on_adding_sheet_eV": -0.182, "rigid_work_of_separation_J_per_m2": 0.818, "spacing_between_outer_planes_A": 2.625}, "largest_force_eV_per_A": 0.013, "structure_from_learned_potential": {"cell_A": [[-0.0, 12.259, 0.0], [-10.616, -6.129, 0.0], [0.0, 0.0, 27.477]], "symbols": ["Mo", "Te", "Te", "Mo", "Te", "Te", "Mo", "Te", "Te", "Mo", "Te", "Te", "Mo", "Te", "Te", "Mo", "Te", "Te", "Mo", "Te", "Te", "Mo", "Te", "Te", "Mo", "Te", "Te", "Mo", "Te", "Te", "Mo", "Te", "Te", "Mo", "Te", "Te", "Ag", "Ag", "Ag", "Ag", "Ag", "Ag", "Ag", "Ag", "Ag", "Ag", "Ag", "Ag", "Ag", "Ag", "Ag", "Ag", "Ag", "Ag", "Ag", "Ag", "Ag", "Ag", "Ag", "Ag", "Ag", "Ag", "Ag", "Ag", "Ag", "Ag", "Ag", "Ag", "Ag", "Ag", "Ag", "Ag", "Ag", "Ag", "Ag", "Ag", "Ag", "Ag", "Ag", "Ag", "Ag", "Ag", "Ag", "Ag", "Ag", "Ag", "Ag", "Ag", "Ag", "Ag", "Ag", "Ag", "Ag", "Ag", "Ag", "Ag", "Ag", "Ag", "Ag", "Ag", "Ag", "Ag"], "positions_A": [[-15.718, 1.19, 18.672], [-15.725, 3.233, 20.464], [-15.715, 3.229, 16.85], [-12.19, 1.192, 18.673], [-12.192, 3.229, 20.476], [-12.193, 3.234, 16.869], [-13.96, 4.26, 18.676], [-13.963, 6.298, 20.477], [-13.964, 6.294, 16.853], [-15.719, 7.326, 18.665], [-15.721, 9.362, 20.47], [-15.726, 9.364, 16.843], [-10.431, 4.259, 18.682], [-10.416, 6.303, 20.476], [-10.422, 6.309, 16.914], [-12.203, 7.324, 18.687], [-12.186, 9.367, 20.475], [-12.194, 9.361, 16.881], [-13.96, 10.386, 18.675], [-13.952, 12.426, 20.468], [-13.957, 12.423, 16.855], [-6.863, 4.26, 18.67], [-6.867, 6.299, 20.471], [-6.87, 6.298, 16.871], [-8.634, 7.326, 18.678], [-8.64, 9.37, 20.466], [-8.636, 9.367, 16.877], [-10.418, 10.389, 18.671], [-10.416, 12.427, 20.466], [-10.412, 12.429, 16.862], [-6.869, 10.388, 18.664], [-6.875, 12.431, 20.457], [-6.867, 12.432, 16.854], [-8.649, 13.448, 18.665], [-8.644, 15.492, 20.463], [-8.649, 15.503, 16.896], [-0.003, -0.009, 14.156], [-1.934, 2.224, 14.188], [-4.809, -0.561, 14.224], [-7.718, -3.334, 14.188], [-0.962, 7.242, 14.2], [-3.878, 4.465, 14.223], [-6.752, 1.661, 14.221], [-9.648, -1.111, 14.201], [-2.896, 9.457, 14.201], [-5.801, 6.698, 14.192], [-8.685, 3.905, 14.167], [-8.202, 6.409, 12.786], [-10.136, -3.616, 12.793], [-2.418, -0.278, 12.793], [-5.302, 9.197, 12.801], [-9.161, 1.39, 12.796], [-1.457, 4.739, 12.804], [-4.346, 1.952, 12.799], [-7.227, -0.839, 12.8], [-0.487, 9.746, 12.789], [-3.382, 6.961, 12.802], [-6.27, 4.169, 12.796], [-5.791, 6.687, 11.32], [-7.721, -3.343, 11.32], [-10.616, -6.129, 11.32], [-2.895, 9.473, 11.32], [-6.756, 1.672, 11.32], [-9.651, -1.114, 11.32], [-1.93, 2.229, 11.32], [-4.826, -0.557, 11.32], [-8.686, 3.9, 11.32], [-0.965, 7.244, 11.32], [-3.86, 4.458, 11.32], [-3.378, 6.965, 9.858], [-5.308, -3.065, 9.858], [-8.204, 6.408, 9.858], [-0.483, 9.751, 9.858], [-4.343, 1.95, 9.858], [-7.238, -0.836, 9.858], [-10.134, -3.622, 9.858], [-2.413, -0.279, 9.858], [-6.273, 4.179, 9.858], [-9.169, 1.393, 9.858], [-1.448, 4.736, 9.858], [-0.965, 7.244, 8.354], [-2.895, 9.473, 8.354], [-5.791, 6.687, 8.354], [-8.686, 3.9, 8.354], [-1.93, 2.229, 8.354], [-4.826, -0.557, 8.354], [-7.721, -3.343, 8.354], [0.0, 0.0, 8.354], [-3.86, 4.458, 8.354], [-6.756, 1.672, 8.354], [-9.651, -1.114, 8.354], [-9.169, 1.393, 7.0], [-0.483, 9.751, 7.0], [-3.378, 6.965, 7.0], [-6.273, 4.179, 7.0], [-10.134, -3.622, 7.0], [-2.413, -0.279, 7.0], [-5.308, -3.065, 7.0], [-8.204, 6.408, 7.0], [-1.448, 4.736, 7.0], [-4.343, 1.95, 7.0], [-7.238, -0.836, 7.0]]}, "structure_after_dft": {"cell_A": [[-0.0, 12.259, 0.0], [-10.616, -6.129, 0.0], [0.0, 0.0, 27.477]], "symbols": ["Mo", "Te", "Te", "Mo", "Te", "Te", "Mo", "Te", "Te", "Mo", "Te", "Te", "Mo", "Te", "Te", "Mo", "Te", "Te", "Mo", "Te", "Te", "Mo", "Te", "Te", "Mo", "Te", "Te", "Mo", "Te", "Te", "Mo", "Te", "Te", "Mo", "Te", "Te", "Ag", "Ag", "Ag", "Ag", "Ag", "Ag", "Ag", "Ag", "Ag", "Ag", "Ag", "Ag", "Ag", "Ag", "Ag", "Ag", "Ag", "Ag", "Ag", "Ag", "Ag", "Ag", "Ag", "Ag", "Ag", "Ag", "Ag", "Ag", "Ag", "Ag", "Ag", "Ag", "Ag", "Ag", "Ag", "Ag", "Ag", "Ag", "Ag", "Ag", "Ag", "Ag", "Ag", "Ag", "Ag", "Ag", "Ag", "Ag", "Ag", "Ag", "Ag", "Ag", "Ag", "Ag", "Ag", "Ag", "Ag", "Ag", "Ag", "Ag", "Ag", "Ag", "Ag", "Ag", "Ag", "Ag"], "positions_A": [[-15.713, 1.202, 18.582], [-15.738, 3.234, 20.388], [-15.713, 3.244, 16.756], [-12.203, 1.187, 18.584], [-12.206, 3.226, 20.391], [-12.211, 3.245, 16.806], [-13.983, 4.264, 18.602], [-13.978, 6.302, 20.4], [-13.974, 6.293, 16.783], [-15.723, 7.332, 18.582], [-15.72, 9.364, 20.386], [-15.725, 9.367, 16.759], [-10.433, 4.253, 18.61], [-10.416, 6.304, 20.395], [-10.432, 6.295, 16.848], [-12.211, 7.313, 18.611], [-12.186, 9.375, 20.38], [-12.198, 9.34, 16.811], [-13.968, 10.389, 18.586], [-13.958, 12.43, 20.382], [-13.959, 12.426, 16.768], [-6.852, 4.257, 18.584], [-6.862, 6.3, 20.38], [-6.864, 6.302, 16.793], [-8.632, 7.317, 18.593], [-8.639, 9.374, 20.367], [-8.629, 9.352, 16.794], [-10.416, 10.382, 18.574], [-10.418, 12.428, 20.365], [-10.417, 12.429, 16.778], [-6.858, 10.391, 18.572], [-6.879, 12.43, 20.367], [-6.868, 12.446, 16.761], [-8.642, 13.446, 18.573], [-8.638, 15.488, 20.375], [-8.656, 15.514, 16.823], [0.002, 0.015, 14.127], [-1.938, 2.274, 14.158], [-4.799, -0.576, 14.196], [-7.732, -3.337, 14.149], [-0.939, 7.248, 14.165], [-3.896, 4.478, 14.192], [-6.746, 1.643, 14.182], [-9.636, -1.089, 14.163], [-2.872, 9.448, 14.181], [-5.829, 6.676, 14.163], [-8.683, 3.878, 14.134], [-8.21, 6.401, 12.8], [-10.143, -3.604, 12.807], [-2.414, -0.271, 12.821], [-5.299, 9.188, 12.839], [-9.155, 1.392, 12.79], [-1.461, 4.754, 12.814], [-4.341, 1.948, 12.813], [-7.218, -0.84, 12.813], [-0.484, 9.754, 12.805], [-3.385, 6.963, 12.832], [-6.273, 4.161, 12.8], [-5.791, 6.687, 11.345], [-7.721, -3.343, 11.345], [-10.616, -6.129, 11.345], [-2.895, 9.473, 11.345], [-6.756, 1.672, 11.345], [-9.651, -1.114, 11.345], [-1.93, 2.229, 11.345], [-4.826, -0.557, 11.345], [-8.686, 3.9, 11.345], [-0.965, 7.244, 11.345], [-3.86, 4.458, 11.345], [-3.378, 6.965, 9.916], [-5.308, -3.065, 9.916], [-8.204, 6.408, 9.916], [-0.483, 9.751, 9.916], [-4.343, 1.95, 9.916], [-7.238, -0.836, 9.916], [-10.134, -3.622, 9.916], [-2.413, -0.279, 9.916], [-6.273, 4.179, 9.916], [-9.169, 1.393, 9.916], [-1.448, 4.736, 9.916], [-0.965, 7.244, 8.434], [-2.895, 9.473, 8.434], [-5.791, 6.687, 8.434], [-8.686, 3.9, 8.434], [-1.93, 2.229, 8.434], [-4.826, -0.557, 8.434], [-7.721, -3.343, 8.434], [0.0, 0.0, 8.434], [-3.86, 4.458, 8.434], [-6.756, 1.672, 8.434], [-9.651, -1.114, 8.434], [-9.169, 1.393, 7.106], [-0.483, 9.751, 7.106], [-3.378, 6.965, 7.106], [-6.273, 4.179, 7.106], [-10.134, -3.622, 7.106], [-2.413, -0.279, 7.106], [-5.308, -3.065, 7.106], [-8.204, 6.408, 7.106], [-1.448, 4.736, 7.106], [-4.343, 1.95, 7.106], [-7.238, -0.836, 7.106]]}}, {"contact_thickness": "7 planes", "contact_strains": [0.0362, -0.0283], "area_A2": 130.14, "weight": 0.5, "values": {"electron_barrier_eV": 0.477, "hole_barrier_eV": 0.899, "work_function_of_slab_underside_eV": 4.151, "vacuum_level_change_on_adding_sheet_eV": 0.028, "rigid_work_of_separation_J_per_m2": 0.759, "spacing_between_outer_planes_A": 2.682}, "largest_force_eV_per_A": 0.021, "structure_from_learned_potential": {"cell_A": [[-0.0, 12.259, 0.0], [-10.616, -6.129, 0.0], [0.0, 0.0, 28.932]], "symbols": ["Mo", "Te", "Te", "Mo", "Te", "Te", "Mo", "Te", "Te", "Mo", "Te", "Te", "Mo", "Te", "Te", "Mo", "Te", "Te", "Mo", "Te", "Te", "Mo", "Te", "Te", "Mo", "Te", "Te", "Mo", "Te", "Te", "Mo", "Te", "Te", "Mo", "Te", "Te", "Ag", "Ag", "Ag", "Ag", "Ag", "Ag", "Ag", "Ag", "Ag", "Ag", "Ag", "Ag", "Ag", "Ag", "Ag", "Ag", "Ag", "Ag", "Ag", "Ag", "Ag", "Ag", "Ag", "Ag", "Ag", "Ag", "Ag", "Ag", "Ag", "Ag", "Ag", "Ag", "Ag", "Ag", "Ag", "Ag", "Ag", "Ag", "Ag", "Ag", "Ag", "Ag", "Ag", "Ag", "Ag", "Ag", "Ag", "Ag", "Ag", "Ag", "Ag", "Ag", "Ag", "Ag", "Ag", "Ag", "Ag", "Ag", "Ag", "Ag", "Ag", "Ag", "Ag", "Ag", "Ag", "Ag", "Ag", "Ag", "Ag", "Ag", "Ag", "Ag", "Ag", "Ag", "Ag", "Ag", "Ag"], "positions_A": [[-15.721, 1.19, 20.125], [-15.728, 3.234, 21.918], [-15.718, 3.23, 18.302], [-12.193, 1.192, 20.127], [-12.196, 3.23, 21.93], [-12.195, 3.235, 18.324], [-13.963, 4.26, 20.129], [-13.966, 6.299, 21.931], [-13.966, 6.294, 18.308], [-15.722, 7.327, 20.118], [-15.724, 9.363, 21.924], [-15.729, 9.364, 18.296], [-10.433, 4.261, 20.138], [-10.419, 6.304, 21.932], [-10.425, 6.31, 18.369], [-12.204, 7.325, 20.142], [-12.189, 9.368, 21.929], [-12.196, 9.362, 18.336], [-13.963, 10.386, 20.129], [-13.955, 12.426, 21.922], [-13.96, 12.424, 18.308], [-6.866, 4.261, 20.124], [-6.87, 6.299, 21.925], [-6.873, 6.299, 18.326], [-8.638, 7.327, 20.133], [-8.643, 9.371, 21.92], [-8.639, 9.367, 18.332], [-10.42, 10.389, 20.125], [-10.418, 12.428, 21.921], [-10.415, 12.429, 18.317], [-6.872, 10.388, 20.117], [-6.878, 12.432, 21.91], [-6.87, 12.434, 18.308], [-8.653, 13.45, 20.118], [-8.646, 15.493, 21.918], [-8.653, 15.504, 18.351], [-0.004, -0.01, 15.612], [-1.935, 2.222, 15.644], [-4.809, -0.564, 15.682], [-7.718, -3.334, 15.643], [-0.96, 7.241, 15.656], [-3.88, 4.465, 15.68], [-6.753, 1.66, 15.677], [-9.647, -1.112, 15.656], [-2.894, 9.455, 15.658], [-5.803, 6.698, 15.647], [-8.686, 3.903, 15.622], [-8.204, 6.409, 14.24], [-10.138, -3.616, 14.248], [-2.418, -0.28, 14.249], [-5.303, 9.197, 14.256], [-9.161, 1.388, 14.25], [-1.459, 4.739, 14.262], [-4.347, 1.95, 14.256], [-7.226, -0.838, 14.256], [-0.487, 9.745, 14.243], [-3.382, 6.96, 14.258], [-6.271, 4.168, 14.252], [-5.791, 6.687, 12.782], [-7.721, -3.343, 12.782], [-10.616, -6.129, 12.782], [-2.895, 9.473, 12.782], [-6.756, 1.672, 12.782], [-9.651, -1.114, 12.782], [-1.93, 2.229, 12.782], [-4.826, -0.557, 12.782], [-8.686, 3.9, 12.782], [-0.965, 7.244, 12.782], [-3.86, 4.458, 12.782], [-3.378, 6.965, 11.302], [-5.308, -3.065, 11.302], [-8.204, 6.408, 11.302], [-0.483, 9.751, 11.302], [-4.343, 1.95, 11.302], [-7.238, -0.836, 11.302], [-10.134, -3.622, 11.302], [-2.413, -0.279, 11.302], [-6.273, 4.179, 11.302], [-9.169, 1.393, 11.302], [-1.448, 4.736, 11.302], [-0.965, 7.244, 9.862], [-2.895, 9.473, 9.862], [-5.791, 6.687, 9.862], [-8.686, 3.9, 9.862], [-1.93, 2.229, 9.862], [-4.826, -0.557, 9.862], [-7.721, -3.343, 9.862], [0.0, 0.0, 9.862], [-3.86, 4.458, 9.862], [-6.756, 1.672, 9.862], [-9.651, -1.114, 9.862], [-9.169, 1.393, 8.341], [-0.483, 9.751, 8.341], [-3.378, 6.965, 8.341], [-6.273, 4.179, 8.341], [-10.134, -3.622, 8.341], [-2.413, -0.279, 8.341], [-5.308, -3.065, 8.341], [-8.204, 6.408, 8.341], [-1.448, 4.736, 8.341], [-4.343, 1.95, 8.341], [-7.238, -0.836, 8.341], [-6.756, 1.672, 7.0], [-8.686, 3.9, 7.0], [-0.965, 7.244, 7.0], [-3.86, 4.458, 7.0], [-7.721, -3.343, 7.0], [-10.616, -6.129, 7.0], [-2.895, 9.473, 7.0], [-5.791, 6.687, 7.0], [-9.651, -1.114, 7.0], [-1.93, 2.229, 7.0], [-4.826, -0.557, 7.0]]}, "structure_after_dft": {"cell_A": [[-0.0, 12.259, 0.0], [-10.616, -6.129, 0.0], [0.0, 0.0, 28.932]], "symbols": ["Mo", "Te", "Te", "Mo", "Te", "Te", "Mo", "Te", "Te", "Mo", "Te", "Te", "Mo", "Te", "Te", "Mo", "Te", "Te", "Mo", "Te", "Te", "Mo", "Te", "Te", "Mo", "Te", "Te", "Mo", "Te", "Te", "Mo", "Te", "Te", "Mo", "Te", "Te", "Ag", "Ag", "Ag", "Ag", "Ag", "Ag", "Ag", "Ag", "Ag", "Ag", "Ag", "Ag", "Ag", "Ag", "Ag", "Ag", "Ag", "Ag", "Ag", "Ag", "Ag", "Ag", "Ag", "Ag", "Ag", "Ag", "Ag", "Ag", "Ag", "Ag", "Ag", "Ag", "Ag", "Ag", "Ag", "Ag", "Ag", "Ag", "Ag", "Ag", "Ag", "Ag", "Ag", "Ag", "Ag", "Ag", "Ag", "Ag", "Ag", "Ag", "Ag", "Ag", "Ag", "Ag", "Ag", "Ag", "Ag", "Ag", "Ag", "Ag", "Ag", "Ag", "Ag", "Ag", "Ag", "Ag", "Ag", "Ag", "Ag", "Ag", "Ag", "Ag", "Ag", "Ag", "Ag", "Ag", "Ag"], "positions_A": [[-15.72, 1.198, 20.104], [-15.737, 3.234, 21.905], [-15.717, 3.241, 18.282], [-12.202, 1.192, 20.104], [-12.204, 3.229, 21.91], [-12.21, 3.248, 18.318], [-13.978, 4.263, 20.12], [-13.976, 6.302, 21.915], [-13.974, 6.295, 18.301], [-15.728, 7.328, 20.103], [-15.723, 9.363, 21.902], [-15.727, 9.366, 18.282], [-10.432, 4.254, 20.127], [-10.418, 6.306, 21.912], [-10.43, 6.299, 18.357], [-12.209, 7.319, 20.127], [-12.187, 9.375, 21.9], [-12.198, 9.346, 18.32], [-13.965, 10.388, 20.105], [-13.958, 12.43, 21.9], [-13.962, 12.427, 18.289], [-6.861, 4.258, 20.105], [-6.867, 6.298, 21.902], [-6.868, 6.3, 18.307], [-8.633, 7.318, 20.115], [-8.643, 9.374, 21.889], [-8.634, 9.353, 18.307], [-10.417, 10.384, 20.097], [-10.42, 12.43, 21.885], [-10.42, 12.432, 18.292], [-6.866, 10.39, 20.095], [-6.882, 12.43, 21.889], [-6.872, 12.442, 18.279], [-8.644, 13.447, 20.095], [-8.642, 15.488, 21.895], [-8.657, 15.512, 18.332], [0.0, 0.012, 15.594], [-1.942, 2.265, 15.62], [-4.801, -0.583, 15.656], [-7.73, -3.338, 15.612], [-0.944, 7.248, 15.616], [-3.898, 4.474, 15.645], [-6.744, 1.643, 15.64], [-9.637, -1.091, 15.613], [-2.876, 9.45, 15.64], [-5.826, 6.679, 15.626], [-8.685, 3.884, 15.599], [-8.209, 6.402, 14.232], [-10.143, -3.608, 14.238], [-2.416, -0.272, 14.252], [-5.301, 9.188, 14.267], [-9.155, 1.394, 14.224], [-1.462, 4.749, 14.247], [-4.343, 1.946, 14.244], [-7.22, -0.84, 14.242], [-0.484, 9.754, 14.236], [-3.387, 6.962, 14.264], [-6.275, 4.161, 14.233], [-5.791, 6.687, 12.779], [-7.721, -3.343, 12.779], [-10.616, -6.129, 12.779], [-2.895, 9.473, 12.779], [-6.756, 1.672, 12.779], [-9.651, -1.114, 12.779], [-1.93, 2.229, 12.779], [-4.826, -0.557, 12.779], [-8.686, 3.9, 12.779], [-0.965, 7.244, 12.779], [-3.86, 4.458, 12.779], [-3.378, 6.965, 11.31], [-5.308, -3.065, 11.31], [-8.204, 6.408, 11.31], [-0.483, 9.751, 11.31], [-4.343, 1.95, 11.31], [-7.238, -0.836, 11.31], [-10.134, -3.622, 11.31], [-2.413, -0.279, 11.31], [-6.273, 4.179, 11.31], [-9.169, 1.393, 11.31], [-1.448, 4.736, 11.31], [-0.965, 7.244, 9.881], [-2.895, 9.473, 9.881], [-5.791, 6.687, 9.881], [-8.686, 3.9, 9.881], [-1.93, 2.229, 9.881], [-4.826, -0.557, 9.881], [-7.721, -3.343, 9.881], [0.0, 0.0, 9.881], [-3.86, 4.458, 9.881], [-6.756, 1.672, 9.881], [-9.651, -1.114, 9.881], [-9.169, 1.393, 8.371], [-0.483, 9.751, 8.371], [-3.378, 6.965, 8.371], [-6.273, 4.179, 8.371], [-10.134, -3.622, 8.371], [-2.413, -0.279, 8.371], [-5.308, -3.065, 8.371], [-8.204, 6.408, 8.371], [-1.448, 4.736, 8.371], [-4.343, 1.95, 8.371], [-7.238, -0.836, 8.371], [-6.756, 1.672, 7.036], [-8.686, 3.9, 7.036], [-0.965, 7.244, 7.036], [-3.86, 4.458, 7.036], [-7.721, -3.343, 7.036], [-10.616, -6.129, 7.036], [-2.895, 9.473, 7.036], [-5.791, 6.687, 7.036], [-9.651, -1.114, 7.036], [-1.93, 2.229, 7.036], [-4.826, -0.557, 7.036]]}}], "notes_on_the_results": {"notes": ["some of the sheet's atoms lie about a bond's length from the contact's, so mixed states may lie in its gap"]}, "run_times": ["starting structure from the learned potential PET-MAD, 2 runs (102 to 113 atoms): 44 to 52 s each on 16 vCPUs (AMD EPYC).", "r²SCAN+rVV10 relaxation in our DFT code, 2 runs (102 to 113 atoms): 281 to 324 s each on 60 vCPUs (AMD EPYC).", "r²SCAN+rVV10 single point in our DFT code, 2 runs (102 to 113 atoms): 150 to 215 s each on 60 vCPUs (AMD EPYC).", "r²SCAN+rVV10 single points on the whole and its two parts in our DFT code (102 atoms): 120 s on 60 vCPUs (AMD EPYC).", "r²SCAN+rVV10 single points on the whole and its two parts in our DFT code (113 atoms): 254 s on 60 vCPUs (AMD EPYC).", "single point in r²SCAN+rVV10, in our DFT code, 2 runs (66 to 77 atoms): 83 to 292 s each on 16 vCPUs (AMD EPYC, Intel Xeon)."]}